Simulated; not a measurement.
{"formula": "TlCuAsSe3", "space_group": "P2_1/m", "property": "relaxed structure and formation energy", "method": {"name": "r²SCAN+rVV10", "program": "our DFT code"}, "notes": ["A learned potential took the relaxation's first steps, and DFT finished it. No distortion of lower symmetry was looked for, except any that an order of spins or orbitals brings, so the crystal may be unstable against one.", "The values with spin–orbit coupling rest on a further run, with no atom moved. All the others leave it out. In our tests on six compounds, our DFT code and VASP differed by 0.01 eV per atom on average in the coupling's effect on the formation energy.", "The hull is built from a list of measured and predicted phases of these elements, in the same method. Most of those were relaxed by a learned potential and then loosely by DFT, which in a few left the potential's cell as it was.", "In our tests the cohesive energies of 22 transition metals missed by 0.4 eV per atom on average, and a compound carries its elements' errors in proportion.", "Without spin–orbit coupling, which lowers free atoms of Tl, Pb, Bi and Po, the cohesive energy is too high.", "The states at the Fermi level are averaged over about 0.1 eV.", "A label such as Se1 counts that element's sites, in the structure's order.", "The formation energy is relative to hcp Tl, fcc Cu, grey As and trigonal Se.", "Our list of phases has no other structure of this formula, so none was compared."], "structure": {"cell": {"a": 8.771, "b": 3.825, "c": 9.039, "beta": 108.45}, "sites": [["Tl", "2e", 0.1967, 0.25, 0.2393], ["Cu", "2e", 0.0719, 0.25, 0.5808], ["As", "2e", 0.6667, 0.25, 0.131], ["Se", "2e", 0.1219, 0.25, 0.8646], ["Se", "2e", 0.5394, 0.25, 0.8385], ["Se", "2e", 0.7793, 0.25, 0.4609]], "relaxed_in": "r²SCAN+rVV10", "before_relaxation": {"source": "a calculated one from the Alexandria database", "space_group": "P2_1/m", "cell": {"a": 9.037, "b": 3.896, "c": 9.243, "beta": 108.98}, "sites": [["Tl", "2e", 0.1899, 0.25, 0.2328], ["Cu", "2e", 0.0741, 0.25, 0.5825], ["As", "2e", 0.6635, 0.25, 0.132], ["Se", "2e", 0.129, 0.25, 0.8622], ["Se", "2e", 0.5406, 0.25, 0.844], ["Se", "2e", 0.7875, 0.25, 0.4685]]}}, "values": {"formation_energy_eV_per_atom": -0.206, "energy_above_hull_meV_per_atom": 49, "cohesive_energy_eV_per_atom": 3.15, "band_gap_eV": 0.0, "states_at_fermi_level_per_eV_per_atom": 0.4, "unenhanced_sommerfeld_coefficient_mJ_per_K2_per_mol_of_atoms": 0.95, "density_g_per_cm3": 6.69, "volume_Å3_per_atom": 23.97, "magnetic_order": "none", "formation_energy_with_spin_orbit_eV_per_atom": -0.184, "band_gap_with_spin_orbit_eV": 0.0, "states_at_fermi_level_with_spin_orbit_per_eV_per_atom": 0.4, "dimensions_of_bonding": 3, "is_polar": false, "nearest_neighbours_Å": {"Cu–Se": 2.41, "As–Se": 2.52, "Tl–Se": 3.24}, "neighbours": {"Tl": "7 Se (1 at 3.24, 2 at 3.25 and 4 at 3.27 Å)", "Cu": "4 Se (2 at 2.41, 1 at 2.45 and 1 at 2.46 Å) and 2 Cu at 2.49 Å [CuSe₄ tetrahedron, angles 104 to 118°]", "As": "6 Se at 2.52 to 2.83 Å [AsSe₆ octahedron, uneven bonds, angles 85 to 95°]", "Se1": "1 Cu at 2.46 Å, 2 As at 2.66 Å and 3 Tl (1 at 3.24 and 2 at 3.27 Å)", "Se2": "3 As (1 at 2.52 and 2 at 2.71 Å) and 2 Tl at 3.25 Å", "Se3": "3 Cu (2 at 2.41 and 1 at 2.45 Å), 1 As at 2.83 Å and 2 Tl at 3.27 Å"}, "shortest_distances_of_other_pairs_Å": {"Tl–Cu": 3.59, "Tl–Tl": 3.83}, "lowest_mixture_of_other_formulas": [{"formula": "TlAsSe2", "space_group": "P2_1/c", "share_of_atoms": 0.4, "formation_energy_eV_per_atom": -0.285, "structure_is_by_analogy": true}, {"formula": "TlCu2Se2", "space_group": "I4/mmm", "share_of_atoms": 0.333, "formation_energy_eV_per_atom": -0.312, "structure_is_from": "the Materials Project"}, {"formula": "As2Se3", "space_group": "P2_1/c", "share_of_atoms": 0.167, "formation_energy_eV_per_atom": -0.137, "structure_is_from": "the Materials Project"}, {"formula": "CuSe2", "space_group": "Pnnm", "share_of_atoms": 0.1, "formation_energy_eV_per_atom": -0.147, "structure_is_from": "the Materials Project"}], "energy_above_that_mixture_meV_per_atom": 49}, "notes_on_the_results": {"notes": ["Through its 7 Se, Tl shares faces with 2 Tl, edges with 2 Tl, 3 Cu and 4 As, and corners with 3 Cu and 6 As. Through its 4 Se, Cu shares edges with 3 Tl, 2 Cu and 2 As, and corners with 3 Tl, 2 Cu (Cu–Se–Cu 105°) and 1 As. Through its 6 Se, As shares edges with 4 Tl, 2 Cu and 4 As, and corners with 6 Tl and 1 Cu.", "No lower state came from starting with parallel or opposed spins."], "on_the_method": {"known_error": "On compounds with a large volume per atom in our tests, it missed measured formation enthalpies by 0.06 eV per atom and volumes by 1.7% on average. Its competing phases and elements may have used any of our builds. Put on one zero, their energies agreed within 0.13 meV per atom in nine of ten, but about one magnetic run in fifty ended in another state."}}, "run_times": {"relaxation_and_ground_state": ["The learned potential PET-MAD, first guess at the structure, which DFT may not use (12 atoms): 14 s on 4 vCPUs (Intel Xeon).", "Our DFT code, r²SCAN+rVV10 single point (12 atoms, 36 k-points, spin-polarised): 37 s on 4 vCPUs (Intel Xeon).", "Our DFT code, r²SCAN+rVV10 single point, 11 runs (light settings): from 8 s (12 atoms, 120 k-points, spin-polarised) to 48 s (24 atoms, 60 k-points, spin-polarised) on 16 vCPUs, summing to 3.9 min.", "Our DFT code, r²SCAN+rVV10 relaxation, 2 runs (12 atoms): 45 s (120 k-points, 10 steps) and 52 s (330 k-points, 5 steps) on 16 vCPUs (Intel Xeon).", "Our DFT code, r²SCAN+rVV10 single point with band energies (12 atoms, 150 k-points, bands at 234 k-points): 33 s on 16 vCPUs (Intel Xeon).", "Our DFT code, r²SCAN+rVV10 single point with density of states (12 atoms, 72 k-points, 576-point k-mesh for the density of states): 12 s on 16 vCPUs (AMD EPYC).", "Our DFT code, r²SCAN+rVV10+SOC single point with density of states (12 atoms, 72 k-points, 576-point k-mesh for the density of states): 70 s on 16 vCPUs (Intel Xeon).", "Together these used 2.0 vCPU-hours."]}}